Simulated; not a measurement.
{"formula": "Sr2InTaO6", "space_group": "C2/m", "property": "band gap under pressure", "method": {"name": "r²SCAN, from cells of slightly less and more volume with the shape and atoms relaxed, at 0 K", "program": "dft", "known_error": "In our tests of r²SCAN on nine mostly stiff crystals without moments, the gap's dE/d ln V was on average 1.0 eV from the measured one and its dE/dP 7 meV per GPa, though a soft crystal's error per GPa can be many times that."}, "notes": ["The slopes leave out spin–orbit coupling, which can change them.", "The remaining notes are on the crystal's structure and ground state.", "In a wide-gap oxide of Ti, V, Nb, Ta, Mo or W, the gap in r²SCAN is typically 0 to 15% below the measured edge of absorption, by our tests."], "values": {"gap_slope_with_pressure_meV_per_GPa": 44.0, "gap_slope_with_log_volume_eV": -7.1, "least_direct_gap_slope_with_log_volume_eV": -7.1, "hydrostatic_bulk_modulus_GPa": 161}, "structure": {"cell": {"a": 9.922, "b": 5.746, "c": 5.784, "beta": 125.37}, "sites": [["Sr", "4i", 0.2495, 0, 0.7411], ["In", "2a", 0, 0, 0], ["Ta", "2d", 0, 0.5, 0.5], ["O", "4i", 0.261, 0, 0.1849], ["O", "8j", 0.0415, 0.2585, 0.3029]], "relaxed_in": "r²SCAN", "starting_structure": "a calculated one from the Materials Project"}, "ground_state": {"method": "r²SCAN", "program": "dft", "energy_above_hull_meV_per_atom": 0, "band_gap_eV": 4.68, "band_gap_with_spin_orbit_eV": 4.66, "magnetic_order": "none"}, "notes_on_the_results": {"notes": ["With 2% less and more volume (steps of 0.02 in ln V), and the shape and atoms relaxed, the pressure changes by +3.37 and −3.08 GPa, which is a bulk modulus of 161 GPa. Each 1% of volume changes a by 0.34%, b by 0.36% and c by 0.26%, and the angles too.", "The r²SCAN gap changes by +139 meV when squeezed and by −145 meV when stretched, so dE/d ln V is −7.10 eV and dE/dP is 44.0 meV per GPa.", "The gap stays direct, so the least direct gap has nearly the same slope."]}, "run_times": {"this_property": ["r²SCAN relaxation in a fixed cell, 7 runs (10 atoms, 300 k-points): from 12 s (2 steps) to 37 s (5 steps) on 16 vCPUs, summing to 3.1 min.", "r²SCAN single point with band energies, 3 runs (10 atoms, 4×4×4 k-mesh, bands at 73 k-points): 9 s each on 4 vCPUs (AMD EPYC), summing to 27 s.", "Together these used 51 vCPU-minutes."]}}